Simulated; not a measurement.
{"formula": "V5Se8", "space_group": "C2/m", "property": "Bader charges", "method": {"name": "r²SCAN, with Bader's analysis of the density", "program": "our DFT code", "known_error": "In our tests on over 100 crystals, our DFT code's and VASP's mean charges of an element differed by 0.01 e in the median, and by about 0.3 e at most, in perchlorates, where our DFT code's match a calculation with all the electrons."}, "notes": ["Sites are numbered by element in the order of the structure's list, and are given only where an element's atoms differ by 0.05 e or more.", "A Bader charge is not an oxidation state: in a salt it's usually smaller, and in an alloy it also counts how the atoms share the space.", "Our own script averages the atoms' charges, and gives any maximum of the density on a bond between two like atoms of a non-metal or metalloid to those atoms.", "Electrons between the atoms, as in an electride, count as an atom's unless the density has a maximum there.", "The remaining notes are on the crystal's structure and ground state.", "r²SCAN can give a metal moments that are too large, or that the real one lacks, and can choose the wrong order.", "r²SCAN's large moments on V made several metals' volumes over 5% too large in our tests."], "caution": "The crystal's structure or ground state is in some doubt; see the notes after the results.", "values": {"mean_charges_e": {"V": 1.38, "Se": -0.86}, "charges_of_unlike_sites_e": {"Se1": -0.87, "Se2": -0.8, "Se3": -0.89}, "mean_basin_volumes_Å3": {"V": 10.4, "Se": 26.4}}, "structure": {"cell": {"a": 11.834, "b": 7.285, "c": 8.411, "beta": 133.39}, "sites": [["V", "2a", 0, 0, 0], ["V", "4h", 0, 0.2844, 0.5], ["V", "4i", 0.2834, 0, 0.0444], ["Se", "4i", 0.0108, 0, 0.317], ["Se", "4i", 0.4362, 0, 0.6554], ["Se", "8j", 0.2096, 0.2473, 0.1675]], "relaxed_in": "r²SCAN", "starting_structure": "a calculated one from the Materials Project"}, "ground_state": {"method": "r²SCAN", "program": "our DFT code", "energy_above_hull_meV_per_atom": 0, "magnetic_order": "ferromagnetic"}, "notes_on_the_results": {"notes": ["The remaining notes are on the crystal's structure and ground state.", "The ground state's bands, in r²SCAN, touch or overlap only slightly, and that functional can close a real gap."]}, "run_times": {"this_property": ["Our DFT code, r²SCAN single point with Bader charges (13 atoms, 360 k-points, spin-polarised): 64 s on 16 vCPUs (AMD EPYC)."]}}